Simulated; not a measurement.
{"formula": "La3FeBi", "space_group": "R3m", "property": "plasma frequency and Fermi velocity", "method": {"name": "r²SCAN+rVV10", "program": "The DFT code and BoltzTraP2 26.3.1", "known_error": "In our tests on 28 metals, its plasma frequencies missed the measured ones by 13% in the median and were mostly too high, most of all in the magnets Fe and FeSn, at 1.7 and 2.6 times the measured."}, "notes": ["BoltzTraP2 interpolated the bands from 170 irreducible k-points. The sums over the Fermi surface are at 300 K, without spin–orbit coupling. The plasma frequency is Drude's, unscreened. All electrons are taken to have one mean free path λ, which isn't calculated. Correlations that make electrons heavier are left out.", "The remaining notes are on the crystal's structure and ground state.", "r²SCAN puts the magnetic metals Cr, Fe and Co too low in energy beside many of their compounds, so one that has been made can seem unstable, most of all where that element is among its competing phases."], "structure": {"cell": {"a": 7.384, "c": 9.131}, "sites": [["La", "9b", 0.1653, 0.8347, 0], ["Fe", "3a", 0, 0, 0.1408], ["Bi", "3a", 0, 0, 0.6626]], "relaxed_in": "r²SCAN+rVV10", "starting_structure": "a calculated one from the Open Quantum Materials Database"}, "values": {"plasma_frequency_eV": 4.43, "rms_fermi_velocity_1e5_m_per_s": 5.38, "resistivity_times_mean_free_path_1e-16_ohm_m2": 13.8, "lowest_plasma_frequency_eV": 4.42, "highest_plasma_frequency_eV": 4.44, "resistivity_times_mean_free_path_along_best_axis_1e-16_ohm_m2": 13.7, "resistivity_times_mean_free_path_along_worst_axis_1e-16_ohm_m2": 13.8}, "ground_state": {"method": "r²SCAN+rVV10", "program": "dft", "energy_above_hull_meV_per_atom": 134, "magnetic_order": "none"}, "notes_on_the_results": {"notes": ["The plasma frequency is 4.44 eV in the ab plane and 4.42 along c, with a root mean square of 4.43. On their own k-mesh, these sums have 0.75 states per eV and atom at the Fermi level.", "The resistivity times λ is 13.7 × 10⁻¹⁶ Ω m² in the ab plane and 13.8 along c, with a harmonic mean of 13.8."]}, "run_times": {"this_property": ["r²SCAN+rVV10 single point with band energies (5 atoms, 500 k-points, bands at 58 k-points): 25 s on 4 vCPUs (AMD EPYC).", "r²SCAN+rVV10 single point with band energies, 2 runs (5 atoms, 500 k-points): 12 s (bands at 170 k-points) and 15 s (bands at 320 k-points) on 16 vCPUs (AMD EPYC).", "BoltzTraP2, band interpolation and Boltzmann transport, 2 runs (5 atoms, 3 bands): 4 s (58 irreducible k-points) and 5 s (170 irreducible k-points) on 4 vCPUs (AMD EPYC).", "Together these used 9.5 vCPU-minutes."]}}